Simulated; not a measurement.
{"molecule": "Ni(O)H", "what": "The cross section and rate for the ionisation of hydridooxonickel by electrons, with its polarisability, in the gas", "formula": "HNiO", "about": "Each species is calculated as one molecule in vacuum, in its lowest form found. Molecules are chosen to fill series, and some have never been made.", "series": ["The ions of M(O)H, in the gas", "The ions of Ni(O)X, in the gas"], "method": {"structure": "The lowest form found of the neutral, a quartet, from starts that the learned potential OrbMol-v2 proposed. It was relaxed in ωB97X-D3(BJ), in PySCF.", "cross_section": "The binary-encounter-Bethe (BEB) model of Kim and Rudd (Phys. Rev. A 50, 3954), a formula with no fitted constant, on the binding and kinetic energies of Hartree–Fock orbitals from PySCF 2.15.1. Those are in def2-TZVP. The level with the largest share (58%) of the orbital that ωB97X-D3(BJ)'s ion lacks is moved to ωB97M-V's vertical ionisation energy, as is any that lies above that, and the others keep Hartree–Fock's energies, which are often too deep. The rates depend strongly on those levels, so they're rougher than the peak. It's the total over all the ions that a collision gives, but leaves out excitation followed by autoionisation. Orbitals of like energies are listed together. Atoms beyond Ne have that basis uncontracted, and SBKJC core potentials, after Huo and Kim (Chem. Phys. Lett. 319, 576). Ionisation from those cores is left out.", "on_G₀W₀'s_levels": "The same sum, on ωB97X-D3(BJ)'s orbitals in that basis, with their binding energies from PySCF's G₀W₀ (density-fitted, by analytic continuation), and with no level moved. Each estimates a band of the photoelectron spectrum, without spin–orbit coupling, though beyond about 20 eV a real band often breaks up into satellites. Levels that DFT puts deeper than 40 eV only keep DFT's energies, and are marked so. A level's make-up is Löwdin's, in the free atoms' orbitals. Each spin has levels of its own, which only roughly stand for the ion's multiplets.", "dipole_and_polarisability": "ωB97M-V without its VV10 term, in PySCF, with all electrons in x2c-TZVPPall and diffuse functions. The polarisability is the electronic part alone, from the dipole in small static fields."}, "checks_against_measurements": ["On 1 measured peak cross section of a transition metal's compound, BEB on Hartree–Fock's levels is off by 0.30 Å² (2.0%), but that is too few to judge. BEB on G₀W₀'s levels is off by 9.7%.", "The rates, and the cross sections away from the peak, aren't checked.", "On 23 measured first photoelectron bands of transition metals' compounds (mostly closed shells), G₀W₀ is off by a mean of 0.25 eV (2.6%) and at most 0.7 eV, which passes the limit of 5% that was set beforehand. Their deeper levels aren't checked.", "On 16 measured polarisabilities (of hydrides, halides, three metallocenes and OsO4), ωB97M-V is off by a mean of 0.31 Å³ (3.6%), which passes the limit of 6% that was set beforehand, as do its trends. It had no case like this one, so this counts as unchecked."], "doubts": ["Some of these results are doubtful; see the notes after them."], "vertical_ionisation_energy_eV": {"ωB97M-V": 10.86, "PBE0-D3(BJ)": 10.73, "r²SCAN-D4": 10.66, "B2GP-PLYP-D3(BJ)": 10.99, "CCSD(T)": 10.97}, "Hartree–Fock_orbitals_[binding_eV,kinetic_eV,electrons]": [[11.5, 22.3, 1], [12.0, 27.8, 1, "moved to the ionisation energy"], [12.5, 56.9, 1], [13.4, 82.4, 1], [13.9, 72.0, 1], [14.2, 83.4, 1], [16.0, 92.2, 1], [17.6, 240.2, 1], [17.9, 204.3, 1], [18.0, 237.1, 1], [19.9, 240.8, 2], [20.7, 223.9, 1], [21.6, 237.3, 2], [30.9, 78.6, 1], [35.6, 83.5, 1], [87.0, 125.8, 3], [94.1, 127.6, 3], [133.7, 66.3, 1], [139.7, 67.0, 1], [559.3, 794.6, 2]], "BEB_cross_section_Å²": {"12 eV": 0.0942, "15 eV": 0.57, "20 eV": 1.48, "30 eV": 2.86, "50 eV": 4.12, "70 eV": 4.54, "100 eV": 4.64, "200 eV": 4.13, "500 eV": 2.77, "1000 eV": 1.8}, "its_peak": {"eV": 96, "Å²": 4.65}, "BEB_rate_coefficient_for_Maxwellian_electrons_m³_per_s": {"kT = 2 eV": {"value": 7.9e-17, "with_the_methods'_highest_and_lowest_ionisation_energies": [7.6e-17, 8.3e-17]}, "kT = 3 eV": {"value": 7.4e-16, "with_the_methods'_highest_and_lowest_ionisation_energies": [7.2e-16, 7.7e-16]}, "kT = 5 eV": {"value": 5.2e-15, "with_the_methods'_highest_and_lowest_ionisation_energies": [5.2e-15, 5.4e-15]}, "kT = 10 eV": {"value": 2.9e-14, "with_the_methods'_highest_and_lowest_ionisation_energies": [2.9e-14, 2.9e-14]}}, "on_G₀W₀'s_levels": {"G₀W₀_levels_[binding_eV,kinetic_eV,electrons,make-up]": [[11.1, 40.4, 1, "57% H 1s, 22% Ni 4s"], [11.1, 42.7, 1, "48% O 2p, 43% H 1s"], [11.7, 123.1, 1, "47% Ni 3d, 30% O 2p"], [11.7, 144.6, 1, "51% Ni 3d, 45% O 2p"], [11.8, 238.3, 1, "100% Ni 3d"], [12.4, 101.2, 1, "75% O 2p"], [12.5, 112.1, 1, "60% O 2p, 25% Ni 3d"], [12.6, 214.5, 1, "91% Ni 3d"], [13.0, 151.6, 1, "61% O 2p, 39% Ni 3d"], [13.5, 238.2, 2, "97% Ni 3d"], [13.8, 120.2, 1, "41% Ni 3d, 40% O 2p"], [15.1, 208.5, 1, "83% Ni 3d"], [15.4, 163.9, 1, "61% Ni 3d, 39% O 2p"], [15.9, 180.7, 1, "67% Ni 3d, 24% O 2p"], [27.8, 81.0, 1, "90% O 2s"], [30.4, 84.8, 1, "92% O 2s"], [75.3, 125.4, 3, "100% Ni 3p", "DFT's"], [77.5, 126.3, 2, "100% Ni 3p", "DFT's"], [79.1, 127.1, 1, "99% Ni 3p", "DFT's"], [116.3, 66.0, 1, "99% Ni 3s", "DFT's"], [118.9, 66.5, 1, "99% Ni 3s", "DFT's"], [524.0, 794.0, 2, "100% O 1s", "DFT's"]], "BEB_cross_section_Å²": {"12 eV": 0.092, "15 eV": 0.667, "20 eV": 1.74, "30 eV": 3.21, "50 eV": 4.65, "70 eV": 5.19, "100 eV": 5.42, "200 eV": 4.99, "500 eV": 3.44, "1000 eV": 2.25}, "its_peak": {"eV": 108, "Å²": 5.42}, "BEB_rate_coefficient_for_Maxwellian_electrons_m³_per_s": {"kT = 2 eV": 9e-17, "kT = 3 eV": 8.5e-16, "kT = 5 eV": 6e-15, "kT = 10 eV": 3.3e-14}, "agreement": "Its first level, at 11.07 eV, is 2% above ωB97M-V's vertical ionisation energy. Its peak is 17% above that on Hartree–Fock's levels, and its rate at kT = 3 eV is 15% above theirs."}, "in_ωB97M-V": {"dipole_moment_D": 1.45, "mean_polarisability_Å³": 4.84}, "atoms_in_ωB97X-D3(BJ)_Å": "Ni 0.000 0.000 0.000; O -0.471 0.952 1.332; H 0.982 -0.823 -0.860", "notes_on_the_results": {"doubts": ["The methods disagree on the spin of Ni(O)H: the doublet is lower in r²SCAN-D4, by up to 0.20 eV. The relaxed Ni(O)H is taken as the quartet in every method."]}, "run_times": ["ωB97X-D3(BJ) relaxations of a neutral species, with its vibrations, and its single points in four functionals and with spin–orbit coupling, and its ions at that structure, its Hartree–Fock orbitals and its dipole in small fields, in PySCF (3 atoms): 355 s on 4 vCPUs (Intel Xeon).", "ωB97X-D3(BJ) single points of a neutral and its cation, with the neutral's Hartree–Fock orbitals and G0W0 levels, in PySCF (3 atoms): 33 s on 4 vCPUs (Intel Xeon)."]}